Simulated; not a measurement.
{"formula": "Sb8Te9", "space_group": "R-3m", "property": "vacancy", "of": {"defect": "Te vacancy", "site": ["Te", "6c", 0, 0, 0.0637], "charge": 0}, "method": {"name": "r²SCAN+rVV10 supercell, relaxed in a fixed cell", "program": "dft", "known_error": "In 25 pure metals the vacancy's energy was 0.3 eV from the measured one on average and up to 1.1 eV off; no alloy or metallic compound was checked, and of magnetic compounds only two oxides, whose O vacancies were 0.3 and 0.9 eV too high."}, "notes": ["It is in a supercell of 136 atoms that repeats every 11.4 Å.", "In the compound the chemical potential of Te is at most its element's, and wherever it is lower, the vacancy costs less by as much.", "An element's sites are numbered in the order in which the structure lists them.", "The values leave out spin–orbit coupling."], "caution": "The crystal's structure or ground state is in some doubt; see the notes after the results.", "values": {"formation_energy_with_its_atom_put_in_its_element_eV": 1.58, "the_same_with_no_atom_moved_eV": 1.69, "element_as": "trigonal Te (space group P3_121)", "change_of_net_moment_muB": 0.0}, "structure": {"cell": {"a": 4.293, "c": 103.94}, "sites": [["Sb", "6c", 0, 0, 0.1179], ["Sb", "6c", 0, 0, 0.174], ["Sb", "6c", 0, 0, 0.3523], ["Sb", "6c", 0, 0, 0.4133], ["Te", "3a", 0, 0, 0], ["Te", "6c", 0, 0, 0.0637], ["Te", "6c", 0, 0, 0.2343], ["Te", "6c", 0, 0, 0.2981], ["Te", "6c", 0, 0, 0.4676]], "relaxed_in": "r²SCAN+rVV10", "starting_structure": "a measured one from the Crystallography Open Database"}, "ground_state": {"method": "r²SCAN+rVV10", "program": "dft", "energy_above_hull_meV_per_atom": 0, "magnetic_order": "none"}, "notes_on_the_results": {"notes": ["Of the sites that DFT relaxed, the cheapest is Te2.", "Relaxing moves the nearest atoms: 3 Sb by between 0.35 Å inwards and 0.04 Å outwards.", "A learned potential (PET-OMat) gave DFT its first guesses, and found no other low minimum by pushing the atoms around this vacancy. From the undistorted crystal, DFT reached the same energy. Also relaxed: Te4, 0.04 eV higher (its largest move is Sb's 0.40 Å); Te5, 0.09 eV higher (its largest move is Sb's 0.42 Å); Te3, 0.11 eV higher (its largest move is Sb's 0.64 Å and its shortest new contact is Sb–Sb at 3.16 Å); Te1, 0.40 eV higher.", "The remaining notes are on the crystal's structure and ground state.", "The ground state's bands, in r²SCAN+rVV10, touch or overlap only slightly, and that functional can close a real gap.", "Spin–orbit coupling takes the ground state's density of states at the Fermi level from 0.01 to 0.03 per eV per atom."]}, "run_times": {"this_property": ["The learned potential PET-OMat, relaxations of a supercell with a vacancy (135 atoms, 5 defect positions): 1.9 min on 16 vCPUs (AMD EPYC).", "r²SCAN+rVV10 relaxation in a fixed cell, 11 runs (4 k-points): from 2.5 min (135 atoms, 5 steps) to 4.9 min (135 atoms, 9 steps) on 16 vCPUs (AMD EPYC), summing to 41 min.", "r²SCAN+rVV10 single point, 30 runs: from 12 s (17 atoms, 120 k-points) to 4.4 min (135 atoms, 15 k-points) on 16 vCPUs (AMD EPYC), summing to 80 min.", "r²SCAN+rVV10 single point (17 atoms, 32 k-points): 24 s on 4 vCPUs (AMD EPYC).", "Together these used 33 vCPU-hours.", "Its runs, timed or not, include those on the perfect crystal, but not any shared ones behind its element's energy."]}}